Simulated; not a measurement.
{"formula": "Ba2SrSbN", "space_group": "P4/mmm", "property": "Mössbauer parameters", "of": {"nucleus": "121Sb"}, "method": {"name": "r²SCAN+rVV10", "program": "dft", "known_error": "In our tests its isomer shifts missed 16 measured ones by 0.5 mm/s on average, and its quadrupole couplings missed 83 measured ones of various elements, three of them Sb's, by 10% in the median."}, "notes": ["The parameters are for atoms at rest. Velocities are for the γ ray of 37.13 keV. The coupling is eQVzz, for the ground level's tabulated quadrupole moment Q of −543 mb (Stone, IAEA, INDC(NDS)-0833, 2021).", "The isomer shift is against InSb, from the density at the nucleus by a straight line that is fitted to the measured shifts of 16 sites. In our tests that line put InSb itself at +0.47 mm/s, and not at zero. How well it ranks similar crystals hasn't been tested.", "Spin–orbit coupling is left out, which can move the gradients at and beside Sb. In our tests it moved some heavy elements' by next to nothing, and Bi's in Bi₂Se₃ by over half."], "caution": "The crystal's structure or ground state is in some doubt; see the notes after the results.", "values": {"sites": {"Sb": {"isomer_shift_mm_per_s": 1.31, "quadrupole_coupling_mm_per_s": 3.58, "Vzz_1e21_V_per_m2": -8.16, "asymmetry": 0, "Vzz_axis": "along c"}}}, "structure": {"cell": {"a": 5.467, "c": 5.22}, "sites": [["Ba", "2e", 0, 0.5, 0.5], ["Sr", "1a", 0, 0, 0], ["Sb", "1c", 0.5, 0.5, 0], ["N", "1b", 0, 0, 0.5]], "relaxed_in": "r²SCAN+rVV10", "starting_structure": "a calculated one from the Alexandria database"}, "ground_state": {"method": "r²SCAN+rVV10", "program": "dft", "energy_above_hull_meV_per_atom": 64, "magnetic_order": "none"}, "notes_on_the_results": {"notes": ["By Löwdin's projections, Sb's valence shell holds 1.52 s and 3.94 p electrons, of which the p orbital along the axis of Vzz holds 1.33 electrons, and the two across it 1.30 each on average. These counts move charge from anions to cations, so they compare only between sites with like neighbours, and to about 0.03 electron. In our tests an imbalance of under 0.2 electron followed the gradient poorly. In a few test crystals an s electron was worth about −19 mm/s of shift, and a p electron +1.", "The remaining notes are on the crystal's structure and ground state.", "The ground state's bands, in r²SCAN+rVV10, touch or overlap only slightly, and that functional can close a real gap."]}, "run_times": {"this_property": ["r²SCAN+rVV10 single point with electric field gradients (5 atoms, 2,592 k-points): 12 s on 16 vCPUs (Intel Xeon).", "r²SCAN+rVV10 single point with electric field gradients (5 atoms, 1,152 k-points): 25 s on 4 vCPUs (Intel Xeon).", "r²SCAN+rVV10 single point (5 atoms, 588 k-points): 18 s on 4 vCPUs (Intel Xeon).", "Together these used 6.1 vCPU-minutes."]}}